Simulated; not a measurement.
{"formula": "MgGeAs2", "space_group": "I-42d", "property": "surface energy and band edges", "of": {"face": "(1 0 1)", "termination": "half a plane of As, with Mg at 0.66 Å beneath it as cut"}, "method": {"name": "r²SCAN on a slab, with HSE06 for the band edges that are marked so", "program": "dft", "known_error": "In our tests on ten faces, ionisation energies were on average 0.4 eV off in HSE06 and 0.8 in r²SCAN, and up to 1.1 and 1.7 too low (MgO), and seven faces' affinities 0.3 and 0.4 eV off on average, and up to 0.9 and 1.2; the surface energy is untested."}, "notes": ["The band edges are the crystal's own, and leave out the face's states in the gap.", "The cut leaves half of one plane on each side, and a face that ends in a whole plane can have very different values.", "The cut breaks 8.0 Mg–As (2.62 Å) and 2.7 Ge–As (2.44 Å) bonds per nm², for the two new faces together.", "The slab is bare and stoichiometric. A learned potential (PET-OMat) chose its cut and starting positions, from which r²SCAN relaxed it, with its middle held. A reconstruction may have been missed.", "The remaining notes are on the crystal's structure and ground state.", "The gap in r²SCAN is typically 20 to 30% too narrow, by our tests."], "caution": "Some of these results are doubtful; see the notes after them.", "values": {"surface_energy_J_per_m2": 0.8, "ionisation_energy_eV": 4.63, "electron_affinity_eV": 3.41, "ionisation_energy_hse06_eV": 4.8, "electron_affinity_hse06_eV": 3.29, "gap_at_face_eV": 0.85, "empty_surface_states_below_conduction_bottom_eV": 0.36, "tensile_surface_stress_averaged_over_directions_N_per_m": 2.2, "outer_atoms_move_out_from_slab_middle_A": {"As": -0.34}}, "structure": {"cell": {"a": 5.963, "c": 11.097}, "sites": [["Mg", "4a", 0, 0, 0], ["Ge", "4b", 0, 0, 0.5], ["As", "8d", 0.2753, 0.25, 0.125]], "relaxed_in": "r²SCAN", "starting_structure": "a calculated one from the Materials Project", "slab": {"atoms": 64, "thickness_A": 21.0, "surface_cell": {"a": 5.96, "b": 12.6, "gamma": 90.0}}}, "ground_state": {"method": "r²SCAN", "program": "dft", "energy_above_hull_meV_per_atom": 8, "magnetic_order": "none"}, "notes_on_the_results": {"notes": ["Relaxing forms new As–As bonds of 2.57 Å.", "It moves Mg atoms by up to 1.2 Å, so the values are of a face that has rearranged, and may no longer end as it was cut.", "Another cut of this face gives 0.91 J/m², as the mean of its two sides.", "Another cut of this face gives 0.78 J/m², as the mean of its two sides."]}, "run_times": {"this_property": ["The learned potential PET-OMat, screening and relaxations of candidate slabs, 3 runs (at most 128 atoms): from 63 s (1 face) to 3.8 min (13 faces) on 16 vCPUs, summing to 6.0 min.", "r²SCAN relaxation in a fixed cell, 11 runs (cell with vacuum): from 69 s (24 atoms, 9 k-points, 6 steps) to 24 min (64 atoms, 8 k-points, 5 steps) on 16 vCPUs (AMD EPYC), summing to 82 min.", "r²SCAN single point, 8 runs: from 5 s (8 atoms, 54 k-points) to 86 s (8 atoms, 1,040 k-points) on 4 vCPUs (AMD EPYC), summing to 3.5 min.", "r²SCAN single point, 23 runs: from 14 s (16 atoms, 105 k-points) to 24 min (64 atoms, 40 k-points, cell with vacuum) on 16 vCPUs, summing to 74 min.", "r²SCAN single point with band energies, 4 runs (cell with vacuum): from 4.8 min (40 atoms, 9 k-points, bands at 20 k-points) to 6.5 min (64 atoms, 15 k-points, bands at 17 k-points) on 16 vCPUs (AMD EPYC), summing to 24 min.", "r²SCAN single point with band energies, 2 runs (8 atoms, bands at 1 k-point): 4 s (32 k-points) and 5 s (75 k-points) on 4 vCPUs (AMD EPYC).", "HSE06 single point with band energies (8 atoms, 75 k-points, bands at 4 k-points): 38 s on 16 vCPUs (AMD EPYC).", "HSE06 single point, 4 runs (cell with vacuum): from 5.9 min (24 atoms, 4 k-points) to 70 min (48 atoms, 6 k-points) on 16 vCPUs (AMD EPYC), summing to 2.3 h.", "HSE06 single point (48 atoms, 6 k-points, cell with vacuum): 38 min on 32 vCPUs (AMD EPYC).", "Together these used 107 vCPU-hours.", "These runs were for 6 cuts of its faces together."]}}